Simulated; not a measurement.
{"formula": "NaGe3P3", "space_group": "Pmc2_1", "property": "surface energy and band edges", "of": {"face": "(0 1 0)", "termination": "NaP, with Ge at 0.62 Å beneath it as cut"}, "method": {"name": "r²SCAN on a slab, with HSE06 for the band edges that are marked so", "program": "dft", "known_error": "In our tests on ten faces, ionisation energies were on average 0.4 eV off in HSE06 and 0.8 in r²SCAN, and up to 1.1 and 1.7 too low (MgO), and seven faces' affinities 0.3 and 0.4 eV off on average, and up to 0.9 and 1.2; the surface energy is untested."}, "notes": ["The cut breaks 10.6 Na–P (2.98 Å) bonds per nm², for the two new faces together.", "The slab is bare and stoichiometric. A learned potential (PET-OMat) chose its cut and starting positions, from which r²SCAN relaxed it, with its middle held. A reconstruction may have been missed.", "The remaining notes are on the crystal's structure and ground state.", "The gap in r²SCAN is typically 20 to 30% too narrow, by our tests."], "structure": {"cell": {"a": 3.63, "b": 8.412, "c": 10.444}, "sites": [["Na", "2a", 0, 0.1345, 0], ["Ge", "2a", 0, 0.2053, 0.2854], ["Ge", "2a", 0, 0.502, 0.8508], ["Ge", "2b", 0.5, 0.317, 0.5853], ["P", "2a", 0, 0.2725, 0.7209], ["P", "2b", 0.5, 0.129, 0.4226], ["P", "2b", 0.5, 0.434, 0.9875]], "relaxed_in": "r²SCAN", "starting_structure": "a measured one from the Crystallography Open Database", "slab": {"atoms": 42, "thickness_A": 25.2, "surface_cell": {"a": 3.63, "b": 10.44, "gamma": 90.0}}}, "values": {"surface_energy_J_per_m2": 0.31, "ionisation_energy_eV": 4.65, "electron_affinity_eV": 3.25, "ionisation_energy_hse06_eV": 4.87, "electron_affinity_hse06_eV": 3.07, "gap_at_face_eV": 1.39, "tensile_surface_stress_averaged_over_directions_N_per_m": 0.2, "outer_atoms_move_out_from_slab_middle_A": {"Na": -0.35, "P": 0.14}}, "ground_state": {"method": "r²SCAN", "program": "dft", "energy_above_hull_meV_per_atom": 0, "magnetic_order": "none"}, "run_times": {"this_property": ["The learned potential PET-OMat, first guess at the structure, which DFT may not use (14 atoms): 11 s on 4 vCPUs (Intel Xeon).", "The learned potential PET-OMat, screening and relaxations of candidate slabs, 4 runs (at most 128 atoms): from 2.0 min (1 face) to 5.7 min (12 faces) on 16 vCPUs, summing to 12 min.", "r²SCAN relaxation in a fixed cell (28 atoms, 10 k-points, cell with vacuum, 7 steps): 2.0 min on 4 vCPUs (Intel Xeon Platinum 8175M).", "r²SCAN relaxation in a fixed cell, 6 runs (cell with vacuum): from 44 s (42 atoms, 10 k-points, 6 steps) to 3.7 min (84 atoms, 9 k-points, 9 steps) on 16 vCPUs (Intel Xeon), summing to 11 min.", "r²SCAN single point, 8 runs: from 15 s (14 atoms, 42 k-points) to 68 s (28 atoms, 12 k-points, cell with vacuum) on 4 vCPUs, summing to 4.7 min.", "r²SCAN single point, 17 runs: from 20 s (42 atoms, 12 k-points, cell with vacuum) to 5.3 min (84 atoms, 40 k-points, cell with vacuum) on 16 vCPUs (Intel Xeon), summing to 29 min.", "r²SCAN single point with band energies, 2 runs (12 k-points, cell with vacuum): 71 s (42 atoms, bands at 21 k-points) and 4.9 min (84 atoms, bands at 12 k-points) on 16 vCPUs (Intel Xeon).", "r²SCAN single point with band energies, 2 runs (14 atoms, bands at 1 k-point): 11 s (30 k-points) and 15 s (48 k-points) on 4 vCPUs (Intel Xeon).", "HSE06 single point with band energies (14 atoms, 48 k-points, bands at 2 k-points): 24 s on 16 vCPUs (AMD EPYC).", "HSE06 single point, 3 runs (cell with vacuum): from 84 s (28 atoms, 8 k-points) to 4.3 min (56 atoms, 4 k-points) on 16 vCPUs (Intel Xeon), summing to 9.4 min.", "Together these used 18 vCPU-hours.", "These runs were for 6 cuts of its faces together."]}}